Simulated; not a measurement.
{"title": "Selective deposition: HfCl₄ [hafnium tetrachloride] on a layer of the inhibitor SiMe₂(NMe₂)₂ [bis(dimethylamino)dimethylsilane] on bare Pt(111)", "layer": {"each_molecule_binds_by": "SiMe₂(NMe₂)₂ → SiC₆H₁₇N₂* + ½ H₂", "molecules_in_the_full_cell": 2, "molecules_per_nm2": 1.2, "note": "The layer is taken as given here, whether or not it would form and last at a process's temperature."}, "notation": "A star marks what is bound to the surface, and an inhibitor's group is written as its formula in square brackets.", "series": [{"series": "Selective deposition: HfCl₄ [hafnium tetrachloride] on a layer of SiMe₂(NMe₂)₂ [bis(dimethylamino)dimethylsilane] on each surface", "what_changes": "the surface"}, {"series": "Selective deposition: each precursor on a layer of SiMe₂(NMe₂)₂ [bis(dimethylamino)dimethylsilane] on bare Pt(111)", "what_changes": "the precursor"}, {"series": "Selective deposition: HfCl₄ [hafnium tetrachloride] on a layer of each inhibitor on bare Pt(111)", "what_changes": "the inhibitor"}], "method": {"slab": "The slab was cut from the bulk crystal, with 4 atomic layers. The lowest 2 are held at the bulk's places. Its pattern was then repeated in a wider cell. Learned potentials proposed the layer's packing. For this record DFT relaxed all but the 50 held atoms of the slab's 152 (Pt₁₀₀Si₂C₁₂H₃₄N₄), in a periodic cell of 13.88 by 13.88 Å at 120° (1.67 nm²) that is 25 Å high. Those atoms and that height are the full layer's.", "dft": "Plane-wave PAW DFT, with a cutoff of 570 eV (around which the plane waves fade out), a 2×2 mesh of k-points shifted from Γ by 0.5 and 0.5 of a step, Gaussian smearing of 0.2 eV and a dipole correction. Each gas is one molecule in a box, at the same cutoff. Structures were converged on r²SCAN+rVV10's own forces, to 0.05 eV/Å, or at worst 0.1, unless a doubt says otherwise, by our optimiser, in which a learned potential only chooses the next point. Each energy is then a single point with a search for lower electronic states, magnetic ones included. The values in optB88-vdW and rev-vdW-DF2 are such single points on r²SCAN+rVV10's structures, and not those methods' own minima or saddles.", "search": "The structures were proposed by the potential PET-MAD (PET-MAD-S 1.6, learned from r²SCAN without spin), with D3(BJ) added. For binding, the whole precursor was dropped on the layer from up to 32 starts, and the lowest were briefly annealed with the layer. A reaction's own start counts as bound too, unless the potential's way in to it has a hump that would hinder it. A lower start behind such a hump is noted, or listed as a reaction if it binds by over 1.8 eV. Each search's energies count from the lowest, in DFT, of a few forms of the layer alone, among them any lower one that it had itself made. These reactions were searched, unless a note says otherwise: the sort that is fastest on the clean face and up to two others, at the roomiest places that the layer leaves, and the likeliest of a few sorts of attack on the inhibitor. For each, the precursor was lowered into the layer from up to 32 starts, held with its bonds half made, and annealed. The lowest structures were climbed to saddles, or scanned along those bonds. Where the top was low, the precursor was also drawn back out by stages, to look for a higher point on its way in. DFT then converged the best path's top and its products, but didn't follow the path between them. A saddle has a negative curvature in DFT along the reacting bonds, and may have soft unstable motions besides. Where none was reached, the top is a structure that springs held, without the springs' energy, which can lie above or below the true saddle. Where the way in has a top too, the values are for the one whose free energy at 500 K is estimated to be higher, and each rate takes whichever is higher by its own method and temperature. A second learned potential also annealed some of the best structures, and its structure is used where DFT found that clearly lower. A lower pose or path, or another reaction altogether, may exist.", "warnings": "The optimiser's points go through the program's interface for dynamics, which can warn of a trajectory's energy whenever the search jumps to an unrelated structure. A real change of electronic state at a given structure shows against its single point, and is then listed as a doubt.", "states": "All of these are r²SCAN+rVV10's, unless a key names another method. An atom's number is its place in the cell, and a bonded neighbour is any atom within about 1.3 times the sum of the covalent radii, which at a saddle can be a mere contact. Energies count from the surface before the step, with any arriving gas far away. The dipole is the whole cell's, and is positive where its positive end is on top. The room above a site is the mean distance to the inhibitors' nearest heavy atom from points 1.5, 3 and 4.5 Å above it, each counted up to 6 Å. Positions are those of the precursor and the atoms that hold it, with the vacuum along +z.", "rates": "Rates are by transition-state theory, from each named method's energies on r²SCAN+rVV10's structures, with a value for each temperature. The spread is the range of the methods' logarithms. rev-vdW-DF2 and optB88-vdW are close kin, so their agreement shows little. Gases are ideal, with their translation, rigid rotation, symmetry number and spin. Vibrations from the clean face are r²SCAN+rVV10's harmonic ones for the same sort of state without the inhibitor, so they leave out any entropy that crowding takes. Estimated vibrations come from a rule of ours, which turns a gas's rigid motions into soft vibrations and is fitted to calculated ones, so their prefactors are only typical ones. On 919 calculated states, most of them outside that fit, it misses the free energy's thermal part by 12% on average (about 13-fold in a rate at 280 °C), and by far more with bulky ligands, so it's shifted to match a like calculated state where there is one. Every site is taken to cover 0.2 nm², to match the calculated one, to ignore its neighbours and to trap each molecule that strikes it while it's empty. Desorption follows from that by detailed balance. “At once” marks a constant over kT/h, about 10¹³ s⁻¹, where this theory fails and no spread is given. A reaction's rate is how fast an unreacted site is converted for good, if that were its only reaction. A product can fall back until its by-product leaves, or until a further step uses it up, which is assumed to take a second. Only the time that a site spends unreacted is counted, so a rate can exceed that step's. The rate includes the wait for a molecule, so it can't exceed the collisions, and methods that all reach that limit may still differ on the barrier. Tunnelling, other conformers and a weakly bound molecule's free gliding are left out, so the spread isn't the whole error. These are single steps on an ideal face, and not rates of growth."}, "known_errors": ["This method's transition states missed our check against measurements: r²SCAN+rVV10 put 18 of 19, mostly of small molecules on silicon and metals, lower against the gas than experiments do, and was off by 0.38 eV on average (76% of their mean size, or 3.7 decades in a rate at 250 °C), and rev-vdW-DF2 by 0.30 eV (59%). A second check judged r²SCAN+rVV10's mean errors by pass marks that we fixed beforehand. Its measurements are mostly of small molecules, and its desorptions mostly of weakly bound ones, near 200 K. The 55 free-energy barriers to desorption from metals were 22% off, mostly too high, which passes, but is no better than guessing one value for all (rev-vdW-DF2 was 30% off, mostly too low, and misses). Without Au and Ag r²SCAN+rVV10's error is 32%, which would miss. The 31 on bare oxides and graphite were 18% off, which passes (rev-vdW-DF2 was 29% off, and misses). The 20 prefactors of desorption were 1.5 decades off, mostly too high, which only just passes, but is no better than guessing one value for all. The 16 free-energy barriers to a first reaction on metals were 26% off, mostly too low, which misses (rev-vdW-DF2 was 26% off, mostly too low, and misses). The 14 free-energy barriers to a layer's decomposition on metals were 51% off, mostly too high, which misses, and is no better than guessing one value for all (rev-vdW-DF2 was 50% off, and misses). The worst was four times too high, in a perfect layer that left its fragments no free site, and 3 more layers gave no value. The 10 chances that a precursor reacts at a collision were 4.2 decades off, too high in 8, which misses, and is no better than guessing one value for all (rev-vdW-DF2 was 4.0 decades off, too high in 8, and misses). About half of those references are our estimates from the dose that saturates a face, whereas the calculation is for its best site. The 12 chances that H₂ or CH₄ reacts at a collision with a metal were 1.6 decades off, too high in 12, which passes (rev-vdW-DF2 was 1.0 decades off, too high in 10, and passes). The 43 full layers' densities were 27% off, which misses. On metals the outcome was right for 42 of 43 molecules that react on heating, and 18 of 27 that leave whole, which misses. Another 5 of its slowest cases hadn't ended. No rate was checked for a precursor of Mo, Ru or Hf, on a native oxide, or for any precursor on a layer.", "The layer is one packing in a small periodic cell, on an ideal slab, and a missing molecule repeats in every cell. A real layer has a range of gaps, and boundaries and dirt, and can spread aside to make room. A co-reactant can also change it, as by hydrolysing a silane's remaining ligands. So these numbers don't say whether a real film grows. No barrier in a layer has been checked against a measurement.", "Forty cases on layers were searched again, from another seed and with twice the effort. In r²SCAN+rVV10, 76 bound states moved by 0.06 eV on average (5% of the binding), and three were lower by 0.2 to 0.9 eV. 126 reactions' tops moved by 0.15 eV (13% of their mean distance from the gas's level): 12 were lower by 0.2 to 1.3 eV, and 14 higher by 0.2 to 1.0. So the fastest rate at 250 °C moved over a hundredfold on 17 of 75 faces. Both searches share their potentials and their rules for sites, and can miss the same path.", "Outside the rates, energies are electronic ones, extrapolated to no smearing, with no zero-point, thermal or entropy terms and no spin–orbit coupling. They hold for this slab and coverage, and the slab's size wasn't varied for this case.", "These are calculated steps on ideal slabs, and no forecast of whether or where a film grows, even where the methods agree. A rule that we built on such steps called 22 of 50 published cases of selective deposition rightly (44%), where always saying “no selectivity” gets 25."], "on_the_full_layer": {"the_layer_alone": {"room_above_the_roomiest_site_Å": 4.3, "work_function_eV": 3.36, "dipole_e_Å": 2.27}, "binding": {"value": {"quantity": "adsorption energy of the whole precursor, which is negative where it binds", "eV": {"r²SCAN+rVV10": -2.83, "optB88-vdW": -2.49, "rev-vdW-DF2": -2.33}, "agreement": "The slab's 3 methods with dispersion agree on the sign, and span 0.50 eV, or 18% of r²SCAN+rVV10's value."}, "held_by": "bonding of its Hf to the face's Pt and bonding of its Cl to the face's Pt", "shortest_distances_Å": {"its Cl to the face's Pt": 2.48, "its Hf to the face's Pt": 2.68}, "height_of_its_Hf_above_the_undisturbed_layer's_highest_heavy_atom_Å": -2.4, "bader_charge_of_the_bound_molecule_e": -0.15}, "reactions": [{"sort": "scission of its Hf–Cl bond", "equation": "HfCl₄ → HfCl₃* + Cl*", "outcome": "DFT converged a saddle, which in the learned potential leads from the whole precursor to the products. On the way in between the inhibitors, the potential found no hump that lay above both its own top of the reaction and a level 1.1 eV under the gas.", "values": [{"quantity": "energy of the saddle, from the layer and the gas apart", "eV": {"r²SCAN+rVV10": -2.36, "optB88-vdW": -2.12, "rev-vdW-DF2": -1.93}, "agreement": "The slab's 3 methods with dispersion agree on the sign, and span 0.43 eV, or 18% of r²SCAN+rVV10's value."}, {"quantity": "barrier, from the bound precursor to the saddle", "eV": {"r²SCAN+rVV10": 0.47, "optB88-vdW": 0.37, "rev-vdW-DF2": 0.4}, "agreement": "The slab's 3 methods with dispersion span 0.10 eV, or 21% of r²SCAN+rVV10's value."}, {"quantity": "that top less the same reaction's on the clean face, each from its own reactants apart, in its own cell and at its own best site, which needn't be the same one", "eV": {"r²SCAN+rVV10": -0.68, "optB88-vdW": -0.89, "rev-vdW-DF2": -0.72}, "agreement": "The slab's 3 methods with dispersion agree on the sign, and span 0.21 eV, or 31% of r²SCAN+rVV10's value."}, {"quantity": "reaction energy with all the products on the surface, from the layer and the gas apart", "eV": {"r²SCAN+rVV10": -2.46, "optB88-vdW": -2.2, "rev-vdW-DF2": -2.0}, "agreement": "The slab's 3 methods with dispersion agree on the sign, and span 0.46 eV, or 19% of r²SCAN+rVV10's value."}], "states": [{"state": "the reaction's top", "energy_eV": -2.36, "lengths_Å": {"Hf153–Cl154": 3.46, "Cl154–Pt81": 2.36}, "height_of_its_Hf_above_the_undisturbed_layer's_highest_heavy_atom_Å": -2.4, "bonded_neighbours_Å": {"Pt81": "Cl154 2.36, 9 Pt at 2.76 to 2.88", "Hf153": "Cl155 2.37, Cl157 2.38, Cl156 2.39, Pt100 2.67, Pt85 2.70, Pt90 3.30, Pt98 3.40", "Cl154": "Pt81 2.36"}, "bader_charges_e": {"Pt81": 0.12, "Hf153": 2.29, "Cl154": -0.48}, "work_function_eV": 4.16, "dipole_e_Å": 1.54}, {"state": "the products on the surface", "energy_eV": -2.46, "lengths_Å": {"Hf153–Cl154": 4.33, "Cl154–Pt81": 2.36}, "height_of_its_Hf_above_the_undisturbed_layer's_highest_heavy_atom_Å": -2.4, "bonded_neighbours_Å": {"Pt81": "Cl154 2.36, 9 Pt at 2.77 to 2.89", "Hf153": "Cl157 2.37, Cl155 2.38, Cl156 2.39, Pt100 2.69, Pt90 2.74, Pt85 2.85", "Cl154": "Pt81 2.36"}, "bader_charges_e": {"Pt81": 0.12, "Hf153": 2.28, "Cl154": -0.47}, "work_function_eV": 4.17, "dipole_e_Å": 1.53}], "positions_Å": {"the reaction's top": "Pt81 5.58 6.41 12.87; Pt85 8.35 6.40 12.90; Pt90 11.09 6.42 12.85; Pt98 6.98 8.82 12.80; Pt100 9.73 8.82 12.88; Hf153 9.10 7.64 15.18; Cl154 5.71 6.94 15.17; Cl155 7.94 9.31 16.38; Cl156 11.29 8.11 15.99; Cl157 8.85 5.67 16.50"}}], "not_searched": ["No further reaction was searched, since in the learned potential the precursor reacts freely with the face itself."], "rates": {"celsius": [150, 250, 350], "gas_pressure_Pa": 10, "log10_collisions_with_a_site_per_second": [4.2, 4.1, 4.1], "the_whole_molecule": {"vibrations": "estimated", "entropy_of_adsorption_J_per_mol_K_at_250_C_and_1_bar": -178, "desorption": {"log10_prefactor_per_second_at_250_C": 17.2, "arrhenius_activation_energy_eV_at_250_C": {"r²SCAN+rVV10": 2.77, "rev-vdW-DF2": 2.27, "optB88-vdW": 2.43}, "log10_rate_constant_per_second": {"r²SCAN+rVV10": [-15.8, -9.5, -5.2], "rev-vdW-DF2": [-9.8, -4.7, -1.2], "optB88-vdW": [-11.8, -6.2, -2.5], "spread": [6.0, 4.8, 4.0]}}, "log10_share_of_sites_taken_if_it_did_not_react": {"r²SCAN+rVV10": [0.0, 0.0, 0.0], "rev-vdW-DF2": [0.0, 0.0, 0.0], "optB88-vdW": [0.0, 0.0, 0.0], "spread": [0.0, 0.0, 0.0]}}, "reactions": [{"equation": "HfCl₄ → HfCl₃* + Cl*", "note": "By r²SCAN+rVV10 at 150 °C its product mostly falls back, so its rate rests on the assumed further step, and would be higher if that is quicker.", "vibrations": "from the clean face and estimated", "over_its_transition_state_from_the_bound_molecule": {"log10_prefactor_per_second_at_250_C": 13.1, "arrhenius_activation_energy_eV_at_250_C": {"r²SCAN+rVV10": 0.51, "rev-vdW-DF2": 0.45, "optB88-vdW": 0.41}, "log10_rate_constant_per_second": {"r²SCAN+rVV10": [7.0, 8.2, 9.0], "rev-vdW-DF2": [7.8, 8.8, 9.5], "optB88-vdW": [8.2, 9.1, 9.8], "spread": [1.2, 0.9, 0.8]}}, "log10_reverse_rate_constant_per_second": {"r²SCAN+rVV10": [10.9, 11.2, 11.3], "rev-vdW-DF2": [11.2, 11.4, 11.5], "optB88-vdW": [11.2, 11.4, 11.5], "spread": [0.3, 0.2, 0.2]}, "log10_rate_of_first_reaching_its_product_per_site_per_second": {"r²SCAN+rVV10": [4.2, 4.1, 4.1], "rev-vdW-DF2": [4.2, 4.1, 4.1], "optB88-vdW": [4.2, 4.1, 4.1], "spread": [0.0, 0.0, 0.0]}, "log10_rate_per_site_per_second": {"r²SCAN+rVV10": [-3.9, -3.0, -2.3], "rev-vdW-DF2": [-3.4, -2.6, -2.0], "optB88-vdW": [-3.0, -2.2, -1.7], "spread": [0.9, 0.8, 0.6]}}]}}, "on_the_layer_with_one_molecule_missing": {"the_layer_alone": {"room_above_the_roomiest_site_Å": 6.0, "work_function_eV": 4.22, "dipole_e_Å": 1.47}, "binding": {"value": {"quantity": "adsorption energy of the whole precursor, which is negative where it binds", "eV": {"r²SCAN+rVV10": -2.48, "optB88-vdW": -2.08, "rev-vdW-DF2": -1.98}, "agreement": "The slab's 3 methods with dispersion agree on the sign, and span 0.50 eV, or 20% of r²SCAN+rVV10's value."}, "held_by": "bonding of its Hf to the face's Pt and bonding of its Cl to the face's Pt", "shortest_distances_Å": {"its Cl to the face's Pt": 2.41, "its Hf to the face's Pt": 2.7}, "height_of_its_Hf_above_the_undisturbed_layer's_highest_heavy_atom_Å": -2.4, "bader_charge_of_the_bound_molecule_e": -0.01, "notes_on_the_results": {"doubts": ["The precursor binds less strongly here than on the full layer. That layer's pose was tried here too, less the missing molecule, and did worse than there."]}}, "reactions": [{"sort": "scission of its Hf–Cl bond", "equation": "HfCl₄ → HfCl₃* + Cl*", "outcome": "DFT converged a saddle. On the way in between the inhibitors, the potential found no hump that lay above both its own top of the reaction and a level 1.1 eV under the gas.", "doubts": ["Some of these results are doubtful; see the notes after them."], "values": [{"quantity": "energy of the saddle, from the layer and the gas apart", "eV": {"r²SCAN+rVV10": -2.02, "optB88-vdW": -1.74, "rev-vdW-DF2": -1.6}, "agreement": "The slab's 3 methods with dispersion agree on the sign, and span 0.42 eV, or 21% of r²SCAN+rVV10's value."}, {"quantity": "barrier, from the bound precursor to the saddle", "eV": {"r²SCAN+rVV10": 0.46, "optB88-vdW": 0.35, "rev-vdW-DF2": 0.38}, "agreement": "The slab's 3 methods with dispersion span 0.11 eV, or 24% of r²SCAN+rVV10's value."}, {"quantity": "that top less the same reaction's on the clean face, each from its own reactants apart, in its own cell and at its own best site, which needn't be the same one", "eV": {"r²SCAN+rVV10": -0.34, "optB88-vdW": -0.51, "rev-vdW-DF2": -0.39}, "agreement": "The slab's 3 methods with dispersion agree on the sign, and span 0.17 eV, or 50% of r²SCAN+rVV10's value."}, {"quantity": "reaction energy with all the products on the surface, from the layer and the gas apart", "eV": {"r²SCAN+rVV10": -2.32, "optB88-vdW": -1.84, "rev-vdW-DF2": -1.77}, "agreement": "The slab's 3 methods with dispersion agree on the sign, and span 0.55 eV, or 24% of r²SCAN+rVV10's value."}], "states": [{"state": "the reaction's top", "energy_eV": -2.02, "lengths_Å": {"Hf127–Cl128": 4.07, "Cl128–Pt99": 2.32}, "height_of_its_Hf_above_the_undisturbed_layer's_highest_heavy_atom_Å": -2.4, "bonded_neighbours_Å": {"Pt99": "Cl128 2.32, 9 Pt at 2.75 to 2.85", "Hf127": "Cl130 2.35, Cl131 2.36, Cl129 2.36, Pt77 2.69, Pt79 2.73, Pt97 2.98", "Cl128": "Pt99 2.32"}, "bader_charges_e": {"Pt99": 0.12, "Hf127": 2.28, "Cl128": -0.41}, "work_function_eV": 4.92, "dipole_e_Å": 0.83}, {"state": "the products on the surface", "energy_eV": -2.32, "lengths_Å": {"Hf127–Cl128": 6.39, "Cl128–Pt99": 3.7}, "height_of_its_Hf_above_the_undisturbed_layer's_highest_heavy_atom_Å": -2.4, "bonded_neighbours_Å": {"Pt99": "9 Pt at 2.75 to 2.82", "Hf127": "Cl130 2.36, Cl131 2.37, Cl129 2.37, Pt97 2.75, Pt77 2.75, Pt79 2.76", "Cl128": "Pt100 2.47, Pt85 2.47, Pt98 2.48"}, "bader_charges_e": {"Pt99": -0.02, "Hf127": 2.28, "Cl128": -0.34}, "work_function_eV": 4.75, "dipole_e_Å": 0.99}], "positions_Å": {"the reaction's top": "Pt77 -5.54 16.05 12.86; Pt79 -4.14 13.64 12.87; Pt97 -6.91 13.65 12.88; Pt99 -5.51 11.21 12.85; Hf127 -5.26 14.66 15.15; Cl128 -5.97 10.66 15.06; Cl129 -3.59 13.39 16.22; Cl130 -4.79 16.75 16.12; Cl131 -7.28 14.08 16.21"}, "notes_on_the_results": {"doubts": ["Its saddle wasn't followed down to the reactants and the products."]}}], "not_searched": ["No further reaction was searched, since in the learned potential the precursor reacts freely with the face itself."], "rates": {"celsius": [150, 250, 350], "gas_pressure_Pa": 10, "log10_collisions_with_a_site_per_second": [4.2, 4.1, 4.1], "the_whole_molecule": {"vibrations": "estimated", "entropy_of_adsorption_J_per_mol_K_at_250_C_and_1_bar": -178, "desorption": {"log10_prefactor_per_second_at_250_C": 17.2, "arrhenius_activation_energy_eV_at_250_C": {"r²SCAN+rVV10": 2.41, "rev-vdW-DF2": 1.92, "optB88-vdW": 2.02}, "log10_rate_constant_per_second": {"r²SCAN+rVV10": [-11.6, -6.1, -2.4], "rev-vdW-DF2": [-5.7, -1.3, 1.7], "optB88-vdW": [-6.9, -2.3, 0.8], "spread": [5.9, 4.8, 4.1]}}, "log10_share_of_sites_taken_if_it_did_not_react": {"r²SCAN+rVV10": [0.0, 0.0, 0.0], "rev-vdW-DF2": [0.0, 0.0, 0.0], "optB88-vdW": [0.0, 0.0, 0.0], "spread": [0.0, 0.0, 0.0]}}, "reactions": [{"equation": "HfCl₄ → HfCl₃* + Cl*", "note": "By r²SCAN+rVV10 at 150 °C its product mostly falls back, so its rate rests on the assumed further step, and would be higher if that is quicker, as when its parts move apart on the metal or one of them desorbs.", "vibrations": "from the clean face and estimated", "over_its_transition_state_from_the_bound_molecule": {"log10_prefactor_per_second_at_250_C": 13.1, "arrhenius_activation_energy_eV_at_250_C": {"r²SCAN+rVV10": 0.5, "rev-vdW-DF2": 0.43, "optB88-vdW": 0.39}, "log10_rate_constant_per_second": {"r²SCAN+rVV10": [7.2, 8.3, 9.1], "rev-vdW-DF2": [8.0, 9.0, 9.7], "optB88-vdW": [8.5, 9.3, 10.0], "spread": [1.3, 1.0, 0.9]}}, "log10_reverse_rate_constant_per_second": {"r²SCAN+rVV10": [8.5, 9.2, 9.7], "rev-vdW-DF2": [10.1, 10.4, 10.7], "optB88-vdW": [10.9, 11.1, 11.3], "spread": [2.4, 1.9, 1.6]}, "log10_rate_of_first_reaching_its_product_per_site_per_second": {"r²SCAN+rVV10": [4.2, 4.1, 4.1], "rev-vdW-DF2": [4.2, 4.1, 4.1], "optB88-vdW": [4.2, 4.1, 4.1], "spread": [0.0, 0.0, 0.0]}, "log10_rate_per_site_per_second": {"r²SCAN+rVV10": [-1.4, -0.9, -0.6], "rev-vdW-DF2": [-2.0, -1.5, -1.1], "optB88-vdW": [-2.4, -1.8, -1.3], "spread": [1.0, 0.9, 0.7]}}]}}, "run_times": ["annealing of the layer with the learned potential PET-MAD and D3(BJ), 2 runs (126 to 152 atoms): 321 to 369 s each on 16 vCPUs (AMD EPYC).", "search for the precursor's poses on the layer with the learned potential PET-MAD and D3(BJ), 2 runs (131 to 157 atoms): 536 to 913 s each on 16 vCPUs (AMD EPYC, Intel Xeon).", "search for the precursor's reaction in the layer with the learned potential PET-MAD and D3(BJ), 2 runs (131 to 157 atoms): 1,991 to 2,827 s each on 16 vCPUs (AMD EPYC, Intel Xeon).", "r²SCAN+rVV10 relaxation of a molecule in the DFT code, with the learned potential PET-MAD choosing the steps (5 atoms): 39 s on 8 vCPUs (AMD EPYC).", "r²SCAN+rVV10 single point of a molecule in the DFT code, with a search for lower electronic states (5 atoms): 42 s on 8 vCPUs (AMD EPYC).", "r²SCAN+rVV10 relaxation, with the learned potential PET-MAD choosing the steps, 10 runs (126 to 157 atoms): 115 to 909 s each on 16 vCPUs (AMD EPYC, Intel Xeon).", "anneals by molecular dynamics, and relaxations with a learned potential, and not DFT, 7 runs (131 to 157 atoms): 111 to 211 s each on one shared H100.", "r²SCAN+rVV10 single point, with a search for lower electronic states, 8 runs (126 to 157 atoms): 2,012 to 6,114 s each on 16 vCPUs (AMD EPYC, Intel Xeon).", "r²SCAN+rVV10 search for a saddle in the DFT code, with the learned potential PET-MAD choosing the steps, 2 runs (131 to 157 atoms): 478 to 1,718 s each on 16 vCPUs (AMD EPYC).", "rev-vdW-DF2 single point, with a search for lower electronic states, 8 runs (126 to 157 atoms): 899 to 1,835 s each on 16 vCPUs (AMD EPYC, Intel Xeon).", "optB88-vdW single point, with a search for lower electronic states, 8 runs (126 to 157 atoms): 826 to 3,030 s each on 16 vCPUs (AMD EPYC, Intel Xeon).", "rev-vdW-DF2 single point of a molecule in the DFT code, with a search for lower electronic states (5 atoms): 55 s on 8 vCPUs (Intel Xeon).", "optB88-vdW single point of a molecule in the DFT code, with a search for lower electronic states (5 atoms): 61 s on 8 vCPUs (Intel Xeon).", "a run of the DFT code that needed more memory (131 atoms): 931 s on 16 vCPUs (AMD EPYC).", "r²SCAN+rVV10 single point, with a search for lower electronic states (131 atoms): 2,325 s on 32 vCPUs (Intel Xeon)."]}